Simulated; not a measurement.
{"formula": "Y3O2(SeO3)2Cl", "space_group": "Pnma", "property": "Bader charges", "method": {"name": "r²SCAN, with Bader's analysis of the density", "program": "our DFT code", "known_error": "In our tests on over 100 crystals, our DFT code's and VASP's mean charges of an element differed by 0.01 e in the median, and by about 0.3 e at most, in perchlorates, where our DFT code's match a calculation with all the electrons."}, "notes": ["Sites are numbered by element in the order of the structure's list, and are given only where an element's atoms differ by 0.05 e or more.", "A Bader charge is not an oxidation state: in a salt it's usually smaller, and in an alloy it also counts how the atoms share the space.", "Our own script averages the atoms' charges, and gives any maximum of the density on a bond between two like atoms of a non-metal or metalloid to those atoms.", "The remaining notes are on the crystal's structure and ground state.", "The gap in r²SCAN is typically 20 to 30% too narrow, by our tests."], "values": {"mean_charges_e": {"Y": 2.28, "Se": 2.08, "Cl": -0.79, "O": -1.27}, "charges_of_unlike_sites_e": {"O1": -1.2, "O2": -1.24, "O3": -1.24, "O4": -1.42}, "mean_basin_volumes_Å3": {"Y": 12.6, "Se": 17.5, "Cl": 27.5, "O": 14.4}}, "structure": {"cell": {"a": 5.497, "b": 14.66, "c": 11.015}, "sites": [["Y", "4c", 0.0572, 0.25, 0.1466], ["Y", "8d", 0.0693, 0.068, 0.3572], ["Se", "8d", 0.0876, 0.6074, 0.1238], ["Cl", "4c", 0.0744, 0.25, 0.4773], ["O", "8d", 0.0763, 0.1358, 0.9983], ["O", "8d", 0.081, 0.0213, 0.8112], ["O", "8d", 0.1803, 0.0454, 0.5578], ["O", "8d", 0.1908, 0.6531, 0.744]], "relaxed_in": "r²SCAN", "starting_structure": "a calculated one from the Materials Project"}, "ground_state": {"method": "r²SCAN", "program": "our DFT code", "energy_above_hull_meV_per_atom": 0, "magnetic_order": "none"}, "notes_on_the_results": {"notes": ["The basins leave out 3% of the cell, where the density is under 0.001 electrons per bohr³."]}, "run_times": {"this_property": ["Our DFT code, r²SCAN single point with Bader charges (56 atoms, 48 k-points): 38 s on 16 vCPUs (AMD EPYC)."]}}